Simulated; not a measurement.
{"formula": "Sc8C3OSe4", "space_group": "R-3m", "property": "plasma frequency and Fermi velocity", "method": {"name": "r²SCAN", "program": "The DFT code and BoltzTraP2 26.3.1", "known_error": "In our tests on 28 metals, its plasma frequencies missed the measured ones by 13% in the median and were mostly too high, most of all in the magnets Fe and FeSn, at 1.7 and 2.6 times the measured."}, "notes": ["BoltzTraP2 interpolated the bands from 111 irreducible k-points. The sums over the Fermi surface are at 300 K, without spin–orbit coupling. The plasma frequency is Drude's, unscreened. All electrons are taken to have one mean free path λ, which isn't calculated. Correlations that make electrons heavier are left out."], "values": {"plasma_frequency_eV": 3.23, "rms_fermi_velocity_1e5_m_per_s": 4.6, "resistivity_times_mean_free_path_1e-16_ohm_m2": 22.8, "lowest_plasma_frequency_eV": 2.47, "highest_plasma_frequency_eV": 3.54, "resistivity_times_mean_free_path_along_best_axis_1e-16_ohm_m2": 19.3, "resistivity_times_mean_free_path_along_worst_axis_1e-16_ohm_m2": 35.5}, "structure": {"cell": {"a": 6.982, "c": 18.235}, "sites": [["Sc", "6c", 0, 0, 0.2337], ["Sc", "18h", 0.1624, 0.8376, 0.1008], ["C", "9d", 0.5, 0, 0.5], ["O", "3b", 0, 0, 0.5], ["Se", "3a", 0, 0, 0], ["Se", "9e", 0.5, 0, 0]], "relaxed_in": "r²SCAN", "starting_structure": "a calculated one from the Alexandria database"}, "ground_state": {"method": "r²SCAN", "program": "dft", "energy_above_hull_meV_per_atom": 35, "magnetic_order": "none"}, "notes_on_the_results": {"notes": ["The plasma frequency is 3.54 eV in the ab plane and 2.47 along c, with a root mean square of 3.23. On their own k-mesh, these sums have 0.30 states per eV and atom at the Fermi level.", "The resistivity times λ is 19.3 × 10⁻¹⁶ Ω m² in the ab plane and 35.5 along c, with a harmonic mean of 22.8."]}, "run_times": {"this_property": ["r²SCAN single point with band energies, 3 runs (16 atoms, 6×6×6 k-mesh): from 10 s (bands at 44 k-points) to 24 s (bands at 320 k-points) on 16 vCPUs (AMD EPYC), summing to 50 s.", "BoltzTraP2, band interpolation and Boltzmann transport, 2 runs (16 atoms, 4 bands): 3 s (44 irreducible k-points) and 3 s (111 irreducible k-points) on 4 vCPUs (AMD EPYC).", "Together these used 14 vCPU-minutes."]}}